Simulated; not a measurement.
{"formula": "C4N5S3", "space_group": "P-1", "property": "band gap and magnetic moments under pressure", "method": {"name": "r²SCAN+rVV10, from cells of slightly less and more volume with the shape and atoms relaxed, at 0 K", "program": "dft", "known_error": "In our tests of r²SCAN on nine mostly stiff crystals without moments, the gap's dE/d ln V was on average 1.0 eV from the measured one and its dE/dP 7 meV per GPa, though a soft crystal's error per GPa can be many times that, and those tests say nothing of a magnet's slopes."}, "notes": ["Its molecules, chains or layers are only weakly bound to one another, so the modulus, and any slope per GPa, is rough.", "The remaining notes are on the crystal's structure and ground state.", "A real form can lie above another if it is made at high pressure or temperature. DFT can also misrank two forms, as r²SCAN puts rutile above anatase, and hcp Co above bcc.", "r²SCAN+rVV10 can choose the wrong magnetic order, or give one to a crystal that really has none."], "caution": "Some of these results are doubtful; see the notes after them.", "values": {"gap_slope_with_pressure_meV_per_GPa": -62.0, "gap_slope_with_log_volume_eV": 0.93, "least_direct_gap_slope_with_log_volume_eV": 0.87, "log_moment_slope_with_log_volume": 1.07, "hydrostatic_bulk_modulus_GPa": 15.1}, "structure": {"cell": {"a": 4.275, "b": 8.328, "c": 9.695, "alpha": 70.96, "beta": 88.53, "gamma": 86.51}, "sites": [["C", "2i", 0.0502, 0.0139, 0.2849], ["C", "2i", 0.0765, 0.8607, 0.8461], ["C", "2i", 0.1928, 0.3384, 0.199], ["C", "2i", 0.3138, 0.2138, 0.3311], ["N", "2i", 0.0021, 0.6963, 0.8898], ["N", "2i", 0.0479, 0.1418, 0.6925], ["N", "2i", 0.2473, 0.0522, 0.3745], ["N", "2i", 0.2713, 0.9246, 0.9179], ["N", "2i", 0.4595, 0.504, 0.6828], ["S", "2i", 0.2802, 0.1266, 0.826], ["S", "2i", 0.3289, 0.5378, 0.1708], ["S", "2i", 0.4479, 0.7001, 0.5731]], "relaxed_in": "r²SCAN+rVV10", "starting_structure": "a measured one from the Crystallography Open Database"}, "ground_state": {"method": "r²SCAN+rVV10", "program": "dft", "energy_above_hull_meV_per_atom": 361, "band_gap_eV": 0.55, "magnetic_order": "antiferromagnetic"}, "notes_on_the_results": {"notes": ["With 2% less and more volume (steps of 0.02 in ln V), and the shape and atoms relaxed, in the same magnetic order, the pressure changes by +0.33 and −0.28 GPa, which is a bulk modulus of 15.1 GPa. Each 1% of volume changes a by 0.52%, b by 0.26% and c by 0.21%, and the angles too.", "The r²SCAN+rVV10 gap changes by −19 meV when squeezed and by +18 meV when stretched, so dE/d ln V is 0.93 eV and dE/dP is −62.0 meV per GPa.", "The least direct gap changes by −18 meV when squeezed and by +16 meV when stretched, so its dE/d ln V is 0.87 eV and its dE/dP is −57.5 meV per GPa.", "The integral of the spin density's size, which is 0.10 μB per atom, changes by −2.27% when squeezed and by +2.00% when stretched, so d ln m/d ln V is 1.07.", "A slope of under 1 eV in the volume is within the method's error, so even its sign is unsure.", "The remaining notes are on the crystal's structure and ground state.", "Another structure of this formula, in space group P2_1/c, made of separate C₄N₅S₃ molecules whose atoms are bonded differently, lies 63 meV per atom below the crystal.", "Where a spin is spread over several atoms, as here, the gap in r²SCAN+rVV10 was typically about half of HSE06's in our tests."]}, "run_times": {"this_property": ["r²SCAN+rVV10 relaxation in a fixed cell, 11 runs (48 atoms, 80 k-points, spin-polarised): from 65 s (4 steps) to 4.4 min (7 steps) on 16 vCPUs, summing to 23 min.", "r²SCAN+rVV10 single point with band energies, 3 runs (48 atoms, 80 k-points, bands at 67 k-points, spin-polarised): 1.7 to 2.6 min each on 16 vCPUs (Intel Xeon), summing to 6.3 min.", "Together these used 7.9 vCPU-hours."]}}